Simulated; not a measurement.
{"formula": "Fr2NaAmBr6", "space_group": "Fm-3m", "property": "electric field gradients and quadrupole couplings", "method": {"name": "r²SCAN+rVV10", "program": "dft", "known_error": "In our tests on 74 crystals, none a known magnet or with a U, 83 quadrupole couplings lay typically 10% from the measured ones, but small ones can be far off, and in four salts with nearly degenerate d orbitals Fe's Mössbauer splittings were mostly 1.6 to 3 times too large."}, "notes": ["The gradients are for atoms at rest. Vzz is the tensor's principal value of largest size. A coupling is the size of eQVzz/h, for the isotope's tabulated quadrupole moment Q (Stone, IAEA, INDC(NDS)-0833, 2021).", "Spin–orbit coupling is left out, which can move the gradients at and beside Am. In our tests it moved some heavy elements' by next to nothing, and Bi's in Bi₂Se₃ by over half.", "We haven't compared a gradient at Fr with measurement, so the known error doesn't cover it.", "The gradients are those of the magnetic state, whose order, uneven filling of the orbitals or slight distortion can give a site a gradient or an asymmetry that the structure's symmetry forbids. Where it makes a site's atoms differ, the largest is given. An NQR line leaves out the hyperfine field of that order, which would split it.", "The remaining notes are on the crystal's structure and ground state.", "Nearly all the compounds of Am and Fr from which the hull is built are copies of like elements' compounds, so a missing competing phase is likelier than usual.", "A partly filled 5f shell has several states in r²SCAN, and a calculation can end in one that is up to 0.1 eV per atom above the lowest, with another gap and another ranking of the magnetic orders. In our tests against measurement, r²SCAN bound trivalent americium too weakly, by about 0.8 eV for each Am atom, and tetravalent by 0.4. So it can make americium divalent where it really isn't.", "The ground state's moments on americium are the spins alone, without the orbital moments that spin–orbit coupling brings. In trivalent americium, the usual kind, the orbital moment cancels the spin, so americium may really have no moment.", "r²SCAN puts the filled 5f levels of americium too high and the empty ones too low, so the real gap may be much wider than r²SCAN's, as it was by 1.5 to 2 eV in our tests of three dioxides.", "With spin–orbit coupling a gap in r²SCAN+rVV10 is usually too narrow, so it needn't be nearer the real one than the gap without.", "r²SCAN+rVV10 can choose the wrong magnetic order, or give one to a crystal that really has none."], "caution": "The crystal's structure or ground state is in some doubt; see the notes after the results.", "values": {"sites": {"Fr": {"Vzz_1e21_V_per_m2": -0.6, "asymmetry": 0.0}, "Na": {"Vzz_1e21_V_per_m2": -0.015, "asymmetry": 0.0, "isotope": "23Na", "quadrupole_coupling_size_MHz": 0.037, "highest_NQR_line_MHz": 0.019}, "Am": {"Vzz_1e21_V_per_m2": null}, "Br": {"Vzz_1e21_V_per_m2": 7.54, "asymmetry": 0.18, "Vzz_axis": "along its bonds to Am and Na", "isotope": "79Br", "quadrupole_coupling_size_MHz": 56.3, "highest_NQR_line_MHz": 28.3}}}, "structure": {"cell": {"a": 11.372}, "sites": [["Fr", "8c", 0.25, 0.25, 0.25], ["Na", "4a", 0, 0, 0], ["Am", "4b", 0.5, 0.5, 0.5], ["Br", "24e", 0.2505, 0, 0]], "relaxed_in": "r²SCAN+rVV10", "starting_structure": "a guess, made by putting other elements into another crystal's structure, with its cell estimated from like compounds, by learned potentials and a fit to DFT's volumes"}, "ground_state": {"method": "r²SCAN+rVV10", "program": "dft", "energy_above_hull_meV_per_atom": 0, "magnetic_order": "ferromagnetic", "kind_of_order_is_decided_in_this_method": false}, "notes_on_the_results": {"notes": ["In 10²¹ V/m², Vzz comes out as +2.22 (asymmetry 0.00) at Am. That isn't given as a value, since the f shell may be partly filled, and this calculation can't be relied on for which of its orbitals are filled.", "By Löwdin's projections, Br's p orbital along the axis of Vzz holds 1.78 electrons, and the two across it 1.88 each on average. These counts move charge from anions to cations, so they compare only between sites with like neighbours, and to about 0.03 electron. In our tests an imbalance of under 0.2 electron followed the gradient poorly.", "The remaining notes are on the crystal's structure and ground state.", "The magnetic order is undecided, since the lowest states are too close to rank with confidence. The spins lie 8.0 Å or more apart and hardly couple, so they would be paramagnetic at all but the lowest temperatures.", "A distortion to a lower symmetry strains the crystal by up to 1.0% and shifts atoms by up to 0.02 Å, which is averaged out in the structure that is given."]}, "run_times": {"this_property": ["r²SCAN+rVV10 single point with electric field gradients (10 atoms, 5×5×5 k-mesh, spin-polarised): 19 s on 16 vCPUs (Intel Xeon).", "r²SCAN+rVV10 single point (10 atoms, 5×5×5 k-mesh, spin-polarised): 25 s on 16 vCPUs (Intel Xeon).", "Together these used 12 vCPU-minutes."]}}